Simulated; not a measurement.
{"formula": "CsV2SbO8", "space_group": "P-3", "property": "Mössbauer parameters", "of": {"nucleus": "121Sb"}, "method": {"name": "r²SCAN", "program": "dft", "known_error": "In our tests its isomer shifts missed 16 measured ones by 0.5 mm/s on average, and its quadrupole couplings missed 83 measured ones of various elements, three of them Sb's, by 10% in the median."}, "notes": ["The parameters are for atoms at rest. Velocities are for the γ ray of 37.13 keV. The coupling is eQVzz, for the ground level's tabulated quadrupole moment Q of −543 mb (Stone, IAEA, INDC(NDS)-0833, 2021).", "The isomer shift is against InSb, from the density at the nucleus by a straight line that is fitted to the measured shifts of 16 sites. In our tests that line put InSb itself at +0.47 mm/s, and not at zero. How well it ranks similar crystals hasn't been tested.", "Spin–orbit coupling is left out, which can move the gradients at and beside Sb. In our tests it moved some heavy elements' by next to nothing, and Bi's in Bi₂Se₃ by over half.", "The remaining notes are on the crystal's structure and ground state.", "In a chromate or an alkali metal's vanadate, the gap in r²SCAN can be too wide, as four were by 15 to 23% in our tests."], "structure": {"cell": {"a": 5.348, "c": 8.434}, "sites": [["Cs", "1a", 0, 0, 0], ["V", "2d", "1/3", "2/3", 0.3004], ["Sb", "1b", 0, 0, 0.5], ["O", "2d", "1/3", "2/3", 0.1092], ["O", "6g", 0.067, 0.3238, 0.3619]], "relaxed_in": "r²SCAN", "starting_structure": "a calculated one from the Alexandria database"}, "values": {"sites": {"Sb": {"isomer_shift_mm_per_s": 9.08, "quadrupole_coupling_mm_per_s": 0.19, "Vzz_1e21_V_per_m2": -0.44, "asymmetry": 0, "Vzz_axis": "along c"}}}, "ground_state": {"method": "r²SCAN", "program": "dft", "energy_above_hull_meV_per_atom": 6, "magnetic_order": "none"}, "notes_on_the_results": {"notes": ["By Löwdin's projections, Sb's valence shell holds 0.93 s and 1.71 p electrons, of which the p orbital along the axis of Vzz holds 0.57 electrons, and the two across it 0.57 each on average. These counts move charge from anions to cations, so they compare only between sites with like neighbours, and to about 0.03 electron. In our tests an imbalance of under 0.2 electron followed the gradient poorly. In a few test crystals an s electron was worth about −19 mm/s of shift, and a p electron +1.", "The remaining notes are on the crystal's structure and ground state.", "The crystal lies 6 meV per atom above another structure of this formula, one built by analogy with a form of KV₂SbO₈, in space group C2/m."]}, "run_times": {"this_property": ["r²SCAN single point with electric field gradients (12 atoms, 192 k-points): 20 s on 4 vCPUs (Intel Xeon).", "r²SCAN single point (12 atoms, 192 k-points): 32 s on 4 vCPUs (Intel Xeon).", "Together these used 3.5 vCPU-minutes."]}}